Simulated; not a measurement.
{"formula": "CaNbF6", "space_group": "C2/m", "property": "effective masses", "method": {"name": "r²SCAN without spin–orbit coupling or phonons, as the bare bands' conductivity masses, averaged over each edge's carriers at 300 K", "program": "The DFT code and BoltzTraP2 26.3.1", "known_error": "We have no test on magnets or on bands as narrow as its electrons' and holes', whose masses depend strongly on the functional, and whose real carriers often hop as small polarons."}, "notes": ["A carrier's mass is the harmonic mean over directions.", "The distance to the next band is the least at one k-point, among the states within 0.1 eV of the edge.", "A density-of-states mass is that of one band with both spins which would hold as many carriers.", "The moments are held in their order, which a real crystal may have lost at 300 K. Another order, even of nearly the same energy, can halve or double a heavy mass.", "Values are capped at 50 mₑ. A heavier mass is only rough, and the interpolation's noise can make it far too light.", "Coordinates of k are in the reciprocal axes of the conventional cell.", "The remaining notes are on the crystal's structure and ground state.", "r²SCAN can choose the wrong magnetic order, or give one to a crystal that really has none."], "caution": "Some of these results are doubtful; see the notes after them.", "structure": {"cell": {"a": 10.017, "b": 6.092, "c": 5.872, "beta": 122.55}, "sites": [["Ca", "2a", 0, 0, 0], ["Nb", "2d", 0, 0.5, 0.5], ["F", "4i", 0.2665, 0, 0.2531], ["F", "8j", 0.0006, 0.2624, 0.7312]], "relaxed_in": "r²SCAN", "starting_structure": "a calculated one, made by putting other elements into a structure from the Materials Project or the Crystallography Open Database and relaxing it with the learned potential PET-OMat"}, "values": {"electron_mass_mₑ": 6.1, "electron_masses_by_direction_mₑ": {"at 8° from the normal to the ab plane": 6.0, "along b": 6.1, "at 8° from a": 6.1}, "electron_density_of_states_mass_mₑ": 5.1, "effective_density_of_conduction_states_at_300_K_per_cm3": 2.9e+20, "conduction_bottom_at": "Γ", "distance_to_the_next_conduction_band_of_its_spin_eV": 0.0, "distance_to_the_conduction_bottom_of_the_other_spin_eV": 0.45, "hole_mass_mₑ": 25, "hole_masses_by_direction_mₑ": {"along b": 18, "at 21° from the normal to the ab plane": 18, "along [10−1]": "over 50"}, "hole_density_of_states_mass_mₑ": 21, "effective_density_of_valence_states_at_300_K_per_cm3": 2.4e+21, "valence_top_at": "near k = (0, 0.66, 0)", "distance_to_the_next_valence_band_of_its_spin_eV": "over 3", "distance_to_the_valence_top_of_the_other_spin_eV": "over 3"}, "ground_state": {"method": "r²SCAN", "program": "dft", "energy_above_hull_meV_per_atom": 28, "magnetic_order": "ferromagnetic", "kind_of_order_is_decided_in_this_method": false}, "notes_on_the_results": {"notes": ["Two bands of one spin meet at the conduction bottom.", "Holes, whose edge lies at a point near k = (0, 0.66, 0): 17.8 mₑ along b, 18.2 at 21° from the normal to the ab plane and 90 along [10−1], with a harmonic mean of 24.6. Their density-of-states mass, that of one band with both spins which would hold as many carriers as all their valleys do, is 20.8 mₑ. At the edge's own wavevector, the next band of its spin lies 5.66 eV lower. Among the states within 0.1 eV of the edge, that vertical distance falls to about 5.46 eV. The other spin's edge lies about 5.49 eV lower.", "The gap of these bands, 0.69 eV, is well under HSE06's, 2.24, so their edges may be other states than the real ones, or have other shapes.", "The remaining notes are on the crystal's structure and ground state.", "The crystal's structure is within 0.1 Å of space group R-3m.", "The crystal's relaxation began in space group Fm-3m with 8 atoms in the primitive cell, and didn't keep that symmetry.", "The magnetic order is undecided, since the lowest states are too close to rank with confidence.", "The gap depends on the order: in r²SCAN and on the same k-points, another state, with opposed spins and no net moment, has a gap that is 0.07 eV wider.", "Without a U, the gap in r²SCAN of a compound with moments on an open d shell can be several times too narrow."]}, "run_times": {"this_property": ["r²SCAN single point with band energies, 5 runs (8 atoms, 252 k-points, spin-polarised): from 9 s (bands at 1 k-point) to 20 s (bands at 304 k-points) on 16 vCPUs (AMD EPYC), summing to 75 s.", "BoltzTraP2, band interpolation and Boltzmann transport (8 atoms, 5 bands, 364 irreducible k-points): 7 s on 4 vCPUs (AMD EPYC).", "Together these used 20 vCPU-minutes."]}}